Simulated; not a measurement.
{"formula": "YIr6B5", "space_group": "C2/m", "property": "orbital make-up of the electronic states", "method": {"name": "r²SCAN, with Löwdin's projections of the states", "program": "our DFT code", "known_error": "In our tests on 61 crystals, our DFT code and VASP agreed within 0.05 eV on a centre and 1 point on a share nine times in ten, but another choice of orbitals often changes a share by 10 to 60% of itself, and typically moves a centre by 0.1 eV, or by 0.3 for an early metal's d and 0.7 for a metal's p."}, "notes": ["Our DFT code projects the states on free atoms' orbitals, made orthogonal by Löwdin's method, and our own script averages over energy, so counts and shares are approximate.", "A shell's centre is the mean energy of the middle 80% of its filled states, over all its element's atoms, and its marks are the means around their 10% and 90% points. Its count includes its share of the bonds, so a formally empty shell has one too.", "Energies are from the Fermi level, and states are counted down to −12 eV, or −17 for Y 4d and B 2p. A shell may have gaps between its marks, so its centre is a mean and needn't be a level. Weight in a distant band can pull a mark far out, and the centre too.", "Densities of states are of both spins, and are converged to about 5%, except beside narrow peaks and in dips. Those at the Fermi level are averaged over about 0.1 eV, so beside a steep edge they take in its tail.", "The rest of the states lies in shells that aren't named, such as most elements' outer s, or in no orbital, as between the atoms. Most metals' empty p shells aren't projected on, so their neighbours' counts and shares take in part of that weight.", "The d shell of Y is wide enough to take in part of the neighbours' states, so its weight in the filled states and at the Fermi level can be too high.", "These states are calculated without spin–orbit coupling, which would split Ir 5d."], "values": {"filled_shells": {"Y 4d": {"electrons_per_atom": 1.9, "centre_eV": -3.65, "lower_mark_eV": -8.8, "upper_mark_eV": -0.8}, "Ir 5d": {"electrons_per_atom": 7.8, "centre_eV": -4.07, "lower_mark_eV": -7.4, "upper_mark_eV": -1.5}, "B 2p": {"electrons_per_atom": 2.5, "centre_eV": -5.47, "lower_mark_eV": -8.4, "upper_mark_eV": -2.2}}, "states_at_the_fermi_level_per_eV_per_atom": 0.23, "mean_states_per_eV_per_atom_in_ranges_from_the_fermi_level": {"−1.5 to 0 eV": 0.33, "−0.3 to 0 eV": 0.21, "0 to 0.3 eV": 0.24, "0 to 1.5 eV": 0.35}, "shares_at_the_fermi_level_percent": {"Ir 5d": 50, "B 2p": 19, "Y 4d": 12, "the rest": 19}, "states_at_the_fermi_level_per_eV_per_atom_of_its_element": {"Y 4d": 0.35, "Ir 5d": 0.23, "B 2p": 0.1}}, "structure": {"cell": {"a": 5.803, "b": 9.388, "c": 6.319, "beta": 117}, "sites": [["Y", "2a", 0, 0, 0], ["Ir", "4i", 0.3636, 0, 0.7394], ["Ir", "8j", 0.1261, 0.2541, 0.7478], ["B", "2d", 0, 0.5, 0.5], ["B", "4g", 0, 0.3205, 0], ["B", "4h", 0, 0.0951, 0.5]], "relaxed_in": "r²SCAN", "starting_structure": "a calculated one from the Alexandria database"}, "ground_state": {"method": "r²SCAN", "program": "our DFT code", "energy_above_hull_meV_per_atom": 27, "magnetic_order": "none"}, "notes_on_the_results": {"notes": ["Within 1.5 eV of the Fermi level the density of states, per eV and atom and averaged over about 0.1 eV, is highest (0.78) at the lower end of that range. Within 1.5 eV of the Fermi level it is lowest (0.20) at −0.25 eV."]}, "run_times": {"this_property": ["Our DFT code, r²SCAN single point with density of states (12 atoms, 448 k-points, 2,700-point k-mesh for the density of states): 47 s on 16 vCPUs (AMD EPYC)."]}}